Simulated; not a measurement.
{"formula": "Hg3S2F2", "space_group": "I2_13", "property": "electric field gradients and quadrupole couplings", "method": {"name": "r²SCAN", "program": "dft", "known_error": "These runs use's own PAW data, which differ from the ground state's."}, "notes": ["The gradients are for atoms at rest. Vzz is the tensor's principal value of largest size. A coupling is the size of eQVzz/h, for the isotope's tabulated quadrupole moment Q (Stone, IAEA, INDC(NDS)-0833, 2021).", "Spin–orbit coupling is left out, which can move the gradients at and beside Hg. In our tests it moved some heavy elements' by next to nothing, and Bi's in Bi₂Se₃ by over half.", "We haven't compared a gradient at Hg with measurement, so the known error doesn't cover it.", "The remaining notes are on the crystal's structure and ground state.", "The gap in r²SCAN is typically 20 to 30% too narrow, by our tests."], "values": {"sites": {"Hg": {"Vzz_1e21_V_per_m2": -54.0, "asymmetry": 0.32, "Vzz_axis": "towards a neighbouring S", "isotope": "201Hg", "quadrupole_coupling_size_MHz": 505, "highest_NQR_line_MHz": 257}, "S": {"Vzz_1e21_V_per_m2": -3.22, "asymmetry": 0.0, "isotope": "33S", "quadrupole_coupling_size_MHz": 5.4, "highest_NQR_line_MHz": 2.7}, "F": {"Vzz_1e21_V_per_m2": -1.92, "asymmetry": 0.0}}}, "structure": {"cell": {"a": 8.183}, "sites": [["Hg", "12b", 0.3278, 0, 0.25], ["S", "8a", 0.2887, 0.2887, 0.2887], ["F", "8a", 0.033, 0.033, 0.033]], "relaxed_in": "r²SCAN", "starting_structure": "a measured one from the Crystallography Open Database"}, "ground_state": {"method": "r²SCAN", "program": "dft", "energy_above_hull_meV_per_atom": 0, "magnetic_order": "none"}, "run_times": {"this_property": ["r²SCAN single point with electric field gradients (14 atoms, 6×6×6 k-mesh): 38 s on 4 vCPUs (Intel Xeon)."]}}